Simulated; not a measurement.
{"formula": "EuAg2InS4", "space_group": "I-42m", "property": "electric field gradients and quadrupole couplings", "method": {"name": "r²SCAN", "program": "dft", "known_error": "In our tests on 74 crystals, none a known magnet or with a U, 83 quadrupole couplings lay typically 10% from the measured ones, but small ones can be far off, and in four salts with nearly degenerate d orbitals Fe's Mössbauer splittings were mostly 1.6 to 3 times too large."}, "notes": ["The gradients are for atoms at rest. Vzz is the tensor's principal value of largest size. A coupling is the size of eQVzz/h, for the isotope's tabulated quadrupole moment Q (Stone, IAEA, INDC(NDS)-0833, 2021).", "Spin–orbit coupling is left out, which can move the gradients at and beside Eu and In. In our tests it moved some heavy elements' by next to nothing, and Bi's in Bi₂Se₃ by over half.", "We haven't compared a gradient at Eu with measurement, so the known error doesn't cover it.", "The gradients are those of the magnetic state, whose order, uneven filling of the orbitals or slight distortion can give a site a gradient or an asymmetry that the structure's symmetry forbids. Where it makes a site's atoms differ, the largest is given. An NQR line leaves out the hyperfine field of that order, which would split it.", "The remaining notes are on the crystal's structure and ground state.", "r²SCAN puts Eu's filled 4f levels too high, which narrows the gap of a compound of divalent Eu or closes it, and its volume can be 5% too small.", "r²SCAN can choose the wrong magnetic order in a metal."], "caution": "Some of these results are doubtful; see the notes after them.", "structure": {"cell": {"a": 6.987, "c": 7.38}, "sites": [["Ag", "4d", 0, 0.5, 0.25], ["Eu", "2a", 0, 0, 0], ["In", "2b", 0, 0, 0.5], ["S", "8i", 0.202, 0.202, 0.3004]], "relaxed_in": "r²SCAN", "starting_structure": "a calculated one from the Alexandria database"}, "values": {"sites": {"Ag": {"Vzz_1e21_V_per_m2": 14.0, "asymmetry": 0.0}, "Eu": {"Vzz_1e21_V_per_m2": -9.18, "asymmetry": 0.0, "isotope": "151Eu", "quadrupole_coupling_size_MHz": 200, "highest_NQR_line_MHz": 60.1}, "In": {"Vzz_1e21_V_per_m2": -1.92, "asymmetry": 0.0, "Vzz_axis": "along c", "isotope": "115In", "quadrupole_coupling_size_MHz": 35.7, "highest_NQR_line_MHz": 5.96}, "S": {"Vzz_1e21_V_per_m2": -8.83, "asymmetry": 0.02, "isotope": "33S", "quadrupole_coupling_size_MHz": 14.8, "highest_NQR_line_MHz": 7.41}}}, "ground_state": {"method": "r²SCAN", "program": "dft", "energy_above_hull_meV_per_atom": 40, "magnetic_order": "ferromagnetic", "kind_of_order_is_decided_in_this_method": false}, "notes_on_the_results": {"notes": ["By Löwdin's projections, In's p orbital along the axis of Vzz holds 0.55 electrons, and the two across it 0.53 each on average. These counts move charge from anions to cations, so they compare only between sites with like neighbours, and to about 0.03 electron. In our tests an imbalance of under 0.2 electron followed the gradient poorly.", "At Ag, Eu and S, a coarser mesh of k-points may change the gradient by up to a quarter, or by 0.04 × 10²¹ V/m² where it is small.", "The remaining notes are on the crystal's structure and ground state.", "The magnetic order is undecided, since the lowest states are too close to rank with confidence."]}, "run_times": {"this_property": ["r²SCAN single point with electric field gradients, 2 runs (8 atoms, spin-polarised): 54 s (11×11×11 k-mesh) and 81 s (13×13×13 k-mesh) on 16 vCPUs (Intel Xeon).", "r²SCAN single point (8 atoms, 8×8×8 k-mesh, spin-polarised): 3.7 min on 4 vCPUs (Intel Xeon).", "Together these used 51 vCPU-minutes."]}}